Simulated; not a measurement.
{"series": "dissociative adsorption, as the crystal changes (reaction: H₂Se(g) → SeH* + H*; face: (001)-2×1; cover of the other sites: H; site: the two atoms of one dimer)", "what_changes": "the crystal", "about": "These values are gathered from the members' own records, and the series may have further members that aren't given here. A pair of members is compared in the methods that have both. The methods disagree on it if two put it in opposite orders, each by more than any stated margin, and it's otherwise too close to tell if one is within that margin. Signs are counted likewise. A percentage is null where the mean size is within the margin. Agreement between methods doesn't show that they're right.", "quantities": [{"quantity": "the adsorption energy, in eV", "methods_and_checks": ["Plane-wave PAW DFT on slabs in the DFT code, with no zero-point terms. A learned potential proposed the structures, r²SCAN+rVV10 converged them, and any other method is a single point on those. This sort of step missed our check against measurements. Against 3 measured activation energies of hydrides' and HCl's sticking on Si(001) and Ge(001), with zero-point terms added and the lowest of our mechanisms for each, r²SCAN+rVV10 was off by 0.33 eV on average (98% of their mean size), and too low in each. On the same structures the error was 0.26 eV (77%) in HSE06-D3(BJ), 0.21 eV (62%) in rev-vdW-DF2, 0.19 eV (57%) in RPBE. An apparent activation energy of sticking is only a rough measure of the saddle's energy from the gas. RPBE has no dispersion term, so can put a state that dispersion binds, as it does a large adsorbed molecule, far too high. The methods' agreement is therefore also counted without it. A value “on a cluster” is a hybrid's on the slab, corrected to the named method on a cluster that is cut from it, and so isn't independent of that hybrid's."], "members": [{"member": "Ge, at the two atoms of one dimer (bare Ge and bare Ge)", "r²SCAN+rVV10": -0.72, "HSE06-D3(BJ)": -0.82, "rev-vdW-DF2": -0.65, "RPBE": -0.28, "ωB97M-V on a cluster": -0.76}, {"member": "Si, at the two atoms of one dimer (bare Si and bare Si)", "r²SCAN+rVV10": -0.79, "CCSD(T) on a cluster": -0.74, "HSE06-D3(BJ)": -0.92, "rev-vdW-DF2": -0.75, "RPBE": -0.34, "ωB97M-V on a cluster": -0.85}], "agreement": {"margin": 0.03, "all methods but RPBE and ωB97M-V on a cluster and CCSD(T) on a cluster": {"on_each_member's_sign": {"agree": 2, "disagree": 0}, "on_each_pair's_order": {"agree": 1, "disagree": 0}}, "all methods": {"on_each_member's_sign": {"agree": 2, "disagree": 0}, "on_each_pair's_order": {"agree": 1, "disagree": 0}}, "HSE06-D3(BJ) against r²SCAN+rVV10": {"on_each_member's_sign": {"agree": 2, "disagree": 0}, "on_each_pair's_order": {"agree": 1, "disagree": 0}, "mean_difference": -0.115, "mean_absolute_difference_as_percent_of_the_mean_size": 15.2, "mean_absolute_difference_in_changes_between_members_as_percent_of_their_mean_size": 42.9}, "rev-vdW-DF2 against r²SCAN+rVV10": {"on_each_member's_sign": {"agree": 2, "disagree": 0}, "on_each_pair's_order": {"agree": 1, "disagree": 0}, "mean_difference": 0.055, "mean_absolute_difference_as_percent_of_the_mean_size": 7.3, "mean_absolute_difference_in_changes_between_members_as_percent_of_their_mean_size": 42.9}, "RPBE against r²SCAN+rVV10": {"on_each_member's_sign": {"agree": 2, "disagree": 0}, "on_each_pair's_order": {"agree": 1, "disagree": 0}, "mean_difference": 0.445, "mean_absolute_difference_as_percent_of_the_mean_size": 58.9, "mean_absolute_difference_in_changes_between_members_as_percent_of_their_mean_size": 14.3}, "ωB97M-V on a cluster against r²SCAN+rVV10": {"on_each_member's_sign": {"agree": 2, "disagree": 0}, "on_each_pair's_order": {"agree": 1, "disagree": 0}, "mean_difference": -0.05, "mean_absolute_difference_as_percent_of_the_mean_size": 6.6, "mean_absolute_difference_in_changes_between_members_as_percent_of_their_mean_size": 28.6}}}, {"quantity": "the reaction energy, in eV", "methods_and_checks": ["Plane-wave PAW DFT on slabs in the DFT code, with no zero-point terms. A learned potential proposed the structures, r²SCAN+rVV10 converged them, and any other method is a single point on those. This sort of step missed our check against measurements. Against 3 measured activation energies of hydrides' and HCl's sticking on Si(001) and Ge(001), with zero-point terms added and the lowest of our mechanisms for each, r²SCAN+rVV10 was off by 0.33 eV on average (98% of their mean size), and too low in each. On the same structures the error was 0.26 eV (77%) in HSE06-D3(BJ), 0.21 eV (62%) in rev-vdW-DF2, 0.19 eV (57%) in RPBE. An apparent activation energy of sticking is only a rough measure of the saddle's energy from the gas. RPBE has no dispersion term, so can put a state that dispersion binds, as it does a large adsorbed molecule, far too high. The methods' agreement is therefore also counted without it. A value “on a cluster” is a hybrid's on the slab, corrected to the named method on a cluster that is cut from it, and so isn't independent of that hybrid's."], "members": [{"member": "Ge, at the two atoms of one dimer (bare Ge and bare Ge)", "r²SCAN+rVV10": -2.09, "HSE06-D3(BJ)": -2.15, "rev-vdW-DF2": -1.69, "RPBE": -1.36, "ωB97M-V on a cluster": -2.15}, {"member": "Si, at the two atoms of one dimer (bare Si and bare Si)", "r²SCAN+rVV10": -2.89, "CCSD(T) on a cluster": -2.88, "HSE06-D3(BJ)": -2.94, "rev-vdW-DF2": -2.65, "RPBE": -2.27, "ωB97M-V on a cluster": -2.96}], "agreement": {"margin": 0.03, "all methods but RPBE and ωB97M-V on a cluster and CCSD(T) on a cluster": {"on_each_member's_sign": {"agree": 2, "disagree": 0}, "on_each_pair's_order": {"agree": 1, "disagree": 0}}, "all methods": {"on_each_member's_sign": {"agree": 2, "disagree": 0}, "on_each_pair's_order": {"agree": 1, "disagree": 0}}, "HSE06-D3(BJ) against r²SCAN+rVV10": {"on_each_member's_sign": {"agree": 2, "disagree": 0}, "on_each_pair's_order": {"agree": 1, "disagree": 0}, "mean_difference": -0.055, "mean_absolute_difference_as_percent_of_the_mean_size": 2.2, "mean_absolute_difference_in_changes_between_members_as_percent_of_their_mean_size": 1.3}, "rev-vdW-DF2 against r²SCAN+rVV10": {"on_each_member's_sign": {"agree": 2, "disagree": 0}, "on_each_pair's_order": {"agree": 1, "disagree": 0}, "mean_difference": 0.32, "mean_absolute_difference_as_percent_of_the_mean_size": 12.9, "mean_absolute_difference_in_changes_between_members_as_percent_of_their_mean_size": 20.0}, "RPBE against r²SCAN+rVV10": {"on_each_member's_sign": {"agree": 2, "disagree": 0}, "on_each_pair's_order": {"agree": 1, "disagree": 0}, "mean_difference": 0.675, "mean_absolute_difference_as_percent_of_the_mean_size": 27.1, "mean_absolute_difference_in_changes_between_members_as_percent_of_their_mean_size": 13.7}, "ωB97M-V on a cluster against r²SCAN+rVV10": {"on_each_member's_sign": {"agree": 2, "disagree": 0}, "on_each_pair's_order": {"agree": 1, "disagree": 0}, "mean_difference": -0.065, "mean_absolute_difference_as_percent_of_the_mean_size": 2.6, "mean_absolute_difference_in_changes_between_members_as_percent_of_their_mean_size": 1.2}}}]}